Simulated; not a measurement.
{"series": "A metal's adatom takes a ligand from the terrace and desorbs (the metal and its face: Al on Al(111); the element that it takes: H; the atoms of that element that it already has: 1; its other ligands, which are O atoms: 0)", "what_changes": "the atoms of that element on the cell's terrace", "about": "These values are gathered from the members' own records, and the series may have further members that aren't given here. A pair of members is compared in the methods that have both. The methods disagree on it if two put it in opposite orders, each by more than any stated margin, and it's otherwise too close to tell if one is within that margin. Signs are counted likewise. A percentage is null where the mean size is within the margin. Agreement between methods doesn't show that they're right.", "quantities": [{"quantity": "the barrier to the ligand's uptake, from the lowest earlier minimum, in eV", "methods_and_checks": ["Plane-wave PAW DFT on slabs in the DFT code, with no zero-point terms. A learned potential proposed the structures, r²SCAN+rVV10 converged them, and any other method is a single point on those. This sort of step hasn't been checked against measurements. In a related check of 14 measured bonds of H, O, Cl and I atoms to metals, r²SCAN+rVV10 overbound by a mean 12% (28% in the four with a halogen), where RPBE erred by 5%. RPBE has no dispersion term, so can put a state that dispersion binds, as it does a large adsorbed molecule, far too high. The methods' agreement is therefore also counted without it. Each member's path starts from just one arrangement. So a difference of several tenths of an eV, or as much as a barrier itself, may only reflect the side from which the ligand comes, or a missed path."], "members": [{"member": "1", "note": "Its own record lists a doubt. It counts from a form of the surface 0.18 eV below the prepared one. The barrier's saddle is that of the approach across the terrace, with the new bond's atoms still 4.0 Å apart.", "r²SCAN+rVV10": 0.13, "rev-vdW-DF2": 0.09, "RPBE": 0.09}, {"member": "4", "note": "Its own record lists a doubt. It counts from a form of the surface 0.23 eV below the prepared one. The barrier counts from before a move of 2.7 Å to the path's start, whose own saddle wasn't located.", "r²SCAN+rVV10": 0.33, "rev-vdW-DF2": 0.33, "RPBE": 0.41}, {"member": "9", "note": "Its own record lists a doubt. It counts from a form of the surface 0.17 eV below the prepared one. The barrier's saddle is that of the approach across the terrace, with the new bond's atoms still 2.7 Å apart.", "r²SCAN+rVV10": 0.07, "rev-vdW-DF2": 0.11, "RPBE": 0.09}], "agreement": {"margin": 0.03, "all methods but RPBE": {"on_each_member's_sign": {"agree": 3, "disagree": 0}, "on_each_pair's_order": {"agree": 2, "disagree": 0, "too_close_to_tell": 1}}, "all methods": {"on_each_member's_sign": {"agree": 3, "disagree": 0}, "on_each_pair's_order": {"agree": 2, "disagree": 0, "too_close_to_tell": 1}}, "rev-vdW-DF2 against r²SCAN+rVV10": {"on_each_member's_sign": {"agree": 3, "disagree": 0}, "on_each_pair's_order": {"agree": 2, "disagree": 0, "too_close_to_tell": 1}, "mean_difference": 0.0, "mean_absolute_difference_as_percent_of_the_mean_size": 15.1, "mean_absolute_difference_in_changes_between_members_as_percent_of_their_mean_size": 30.8}, "RPBE against r²SCAN+rVV10": {"on_each_member's_sign": {"agree": 3, "disagree": 0}, "on_each_pair's_order": {"agree": 2, "disagree": 0, "too_close_to_tell": 1}, "mean_difference": 0.02, "mean_absolute_difference_as_percent_of_the_mean_size": 26.4, "mean_absolute_difference_in_changes_between_members_as_percent_of_their_mean_size": 46.2}}}, {"quantity": "the reaction energy of the ligand's uptake, to the lowest adsorbed product found, in eV", "methods_and_checks": ["Plane-wave PAW DFT on slabs in the DFT code, with no zero-point terms. A learned potential proposed the structures, r²SCAN+rVV10 converged them, and any other method is a single point on those. This sort of step hasn't been checked against measurements. In a related check of 14 measured bonds of H, O, Cl and I atoms to metals, r²SCAN+rVV10 overbound by a mean 12% (28% in the four with a halogen), where RPBE erred by 5%. RPBE has no dispersion term, so can put a state that dispersion binds, as it does a large adsorbed molecule, far too high. The methods' agreement is therefore also counted without it."], "members": [{"member": "1", "note": "Its own record lists a doubt. It counts from a form of the surface 0.18 eV below the prepared one.", "r²SCAN+rVV10": -0.48, "rev-vdW-DF2": -0.46, "RPBE": -0.47}, {"member": "4", "note": "Its own record lists a doubt. It counts from a form of the surface 0.23 eV below the prepared one.", "r²SCAN+rVV10": -0.48, "RPBE": -0.37}, {"member": "9", "note": "Its own record lists a doubt. It counts from a form of the surface 0.17 eV below the prepared one.", "r²SCAN+rVV10": -0.57, "rev-vdW-DF2": -0.43, "RPBE": -0.49}]}, {"quantity": "the desorption energy of the lowest adsorbed product found, in eV", "methods_and_checks": ["Plane-wave PAW DFT on slabs in the DFT code, with no zero-point terms. A learned potential proposed the structures, r²SCAN+rVV10 converged them, and any other method is a single point on those. This sort of step hasn't been checked against measurements. In a related check of 14 measured bonds of H, O, Cl and I atoms to metals, r²SCAN+rVV10 overbound by a mean 12% (28% in the four with a halogen), where RPBE erred by 5%. RPBE has no dispersion term, so can put a state that dispersion binds, as it does a large adsorbed molecule, far too high. The methods' agreement is therefore also counted without it."], "members": [{"member": "1", "note": "Its own record lists a doubt.", "r²SCAN+rVV10": 2.51, "rev-vdW-DF2": 2.36, "RPBE": 2.0}, {"member": "4", "note": "Its own record lists a doubt.", "r²SCAN+rVV10": 2.47, "rev-vdW-DF2": 2.32, "RPBE": 1.96}, {"member": "9", "note": "Its own record lists a doubt.", "r²SCAN+rVV10": 2.44, "rev-vdW-DF2": 2.26, "RPBE": 1.84}], "agreement": {"margin": 0.03, "all methods but RPBE": {"on_each_member's_sign": {"agree": 3, "disagree": 0}, "on_each_pair's_order": {"agree": 2, "disagree": 0, "too_close_to_tell": 1}}, "all methods": {"on_each_member's_sign": {"agree": 3, "disagree": 0}, "on_each_pair's_order": {"agree": 2, "disagree": 0, "too_close_to_tell": 1}}, "rev-vdW-DF2 against r²SCAN+rVV10": {"on_each_member's_sign": {"agree": 3, "disagree": 0}, "on_each_pair's_order": {"agree": 2, "disagree": 0, "too_close_to_tell": 1}, "mean_difference": -0.16, "mean_absolute_difference_as_percent_of_the_mean_size": 6.5, "mean_absolute_difference_in_changes_between_members_as_percent_of_their_mean_size": 42.9}, "RPBE against r²SCAN+rVV10": {"on_each_member's_sign": {"agree": 3, "disagree": 0}, "on_each_pair's_order": {"agree": 2, "disagree": 0, "too_close_to_tell": 1}, "mean_difference": -0.54, "mean_absolute_difference_as_percent_of_the_mean_size": 21.8, "mean_absolute_difference_in_changes_between_members_as_percent_of_their_mean_size": 128.6}}}, {"quantity": "the reaction energy, to the product in the gas, in eV", "methods_and_checks": ["Plane-wave PAW DFT on slabs in the DFT code, with no zero-point terms. A learned potential proposed the structures, r²SCAN+rVV10 converged them, and any other method is a single point on those. This sort of step hasn't been checked against measurements. In a related check of 14 measured bonds of H, O, Cl and I atoms to metals, r²SCAN+rVV10 overbound by a mean 12% (28% in the four with a halogen), where RPBE erred by 5%. RPBE has no dispersion term, so can put a state that dispersion binds, as it does a large adsorbed molecule, far too high. The methods' agreement is therefore also counted without it."], "members": [{"member": "1", "note": "Its own record lists a doubt. It counts from a form of the surface 0.18 eV below the prepared one.", "r²SCAN+rVV10": 2.03, "rev-vdW-DF2": 1.89, "RPBE": 1.53}, {"member": "4", "note": "Its own record lists a doubt. It counts from a form of the surface 0.23 eV below the prepared one.", "r²SCAN+rVV10": 1.99, "rev-vdW-DF2": 1.97, "RPBE": 1.59}, {"member": "9", "note": "Its own record lists a doubt. It counts from a form of the surface 0.17 eV below the prepared one.", "r²SCAN+rVV10": 1.87, "rev-vdW-DF2": 1.83, "RPBE": 1.36}], "agreement": {"margin": 0.03, "all methods but RPBE": {"on_each_member's_sign": {"agree": 3, "disagree": 0}, "on_each_pair's_order": {"agree": 2, "disagree": 1}}, "all methods": {"on_each_member's_sign": {"agree": 3, "disagree": 0}, "on_each_pair's_order": {"agree": 2, "disagree": 1}}, "rev-vdW-DF2 against r²SCAN+rVV10": {"on_each_member's_sign": {"agree": 3, "disagree": 0}, "on_each_pair's_order": {"agree": 2, "disagree": 1}, "mean_difference": -0.0667, "mean_absolute_difference_as_percent_of_the_mean_size": 3.4, "mean_absolute_difference_in_changes_between_members_as_percent_of_their_mean_size": 75.0}, "RPBE against r²SCAN+rVV10": {"on_each_member's_sign": {"agree": 3, "disagree": 0}, "on_each_pair's_order": {"agree": 2, "disagree": 1}, "mean_difference": -0.47, "mean_absolute_difference_as_percent_of_the_mean_size": 23.9, "mean_absolute_difference_in_changes_between_members_as_percent_of_their_mean_size": 68.8}}}]}